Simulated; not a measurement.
{"formula": "CuScW2O8", "space_group": "P-1", "property": "band gap", "method": {"name": "HSE06, without phonons or spin–orbit coupling, but for the values that name the coupling", "program": "dft", "known_error": "In our tests on 25 oxides of early transition metals to which it gave 2 to 4 eV, HSE06 missed the measured gap, mostly an edge of absorption, by 0.4 eV on average, and was usually too wide."}, "notes": ["The change that spin–orbit coupling makes to the gap is from HSE06 made self-consistent with it.", "Coordinates of k are in the reciprocal axes of the conventional cell.", "The remaining notes are on the crystal's structure and ground state.", "r²SCAN binds monovalent Cu in oxides too weakly against divalent Cu and the metal, by about 0.1 eV for each Cu atom in our test against measurement. So it makes Cu₂O unstable against CuO and Cu, though the real one is stable."], "structure": {"cell": {"a": 4.983, "b": 5.815, "c": 5.874, "alpha": 69.3, "beta": 65.46, "gamma": 89.54}, "sites": [["Cu", "1a", 0, 0, 0], ["Sc", "1e", 0.5, 0.5, 0], ["W", "2i", 0.2581, 0.8197, 0.4863], ["O", "2i", 0.1678, 0.1767, 0.2967], ["O", "2i", 0.2521, 0.6954, 0.251], ["O", "2i", 0.2784, 0.5617, 0.7531], ["O", "2i", 0.343, 0.0324, 0.7026]], "relaxed_in": "r²SCAN", "starting_structure": "a calculated one from the Alexandria database"}, "values": {"band_gap_eV": 2.1, "gap_type": "indirect", "valence_top_at": "zone-boundary point k = (0.5, 0, 0)", "conduction_bottom_at": "zone-boundary point k = (0, 0.5, 0.5)", "least_direct_gap_eV": 2.28, "least_direct_gap_at": "zone-boundary point k = (0, 0.5, 0.5)", "band_gap_with_spin_orbit_eV": 2.08, "least_direct_gap_with_spin_orbit_eV": 2.26}, "ground_state": {"method": "r²SCAN", "program": "dft", "energy_above_hull_meV_per_atom": 28, "band_gap_eV": 1.1, "band_gap_with_spin_orbit_eV": 1.08, "magnetic_order": "none"}, "notes_on_the_results": {"notes": ["The remaining notes are on the crystal's structure and ground state.", "Another structure of this formula, one from the Materials Project in space group C2/c, lies 26 meV per atom below the crystal."]}, "run_times": {"this_property": ["HSE06 single point with band energies, 2 runs (12 atoms): 17 s (36 k-points, bands at 2 k-points) and 30 s (120 k-points, bands at 7 k-points) on 16 vCPUs (AMD EPYC).", "HSE06+SOC single point with band energies (12 atoms, 36 k-points, bands at 2 k-points): 87 s on 16 vCPUs (AMD EPYC).", "Together these used 36 vCPU-minutes."]}}